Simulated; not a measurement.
{"formula": "GdIn", "space_group": "P4/mmm", "property": "Bader charges", "method": {"name": "r²SCAN, with Bader's analysis of the density", "program": "our DFT code", "known_error": "In our tests on over 100 crystals, our DFT code's and VASP's mean charges of an element differed by 0.01 e in the median, and by about 0.3 e at most, in perchlorates, where our DFT code's match a calculation with all the electrons."}, "notes": ["A Bader charge is not an oxidation state: in a salt it's usually smaller, and in an alloy it also counts how the atoms share the space.", "Our own script averages the atoms' charges, and gives any maximum of the density on a bond between two like atoms of a non-metal or metalloid to those atoms.", "Electrons between the atoms, as in an electride, count as an atom's unless the density has a maximum there.", "The remaining notes are on the crystal's structure and ground state.", "r²SCAN can choose the wrong magnetic order in a metal."], "structure": {"cell": {"a": 3.446, "c": 4.531}, "sites": [["Gd", "1a", 0, 0, 0], ["In", "1d", 0.5, 0.5, 0.5]], "relaxed_in": "r²SCAN", "starting_structure": "a measured one from the Crystallography Open Database"}, "values": {"mean_charges_e": {"Gd": 1.14, "In": -1.14}, "mean_basin_volumes_Å3": {"Gd": 21.4, "In": 32.5}}, "ground_state": {"method": "r²SCAN", "program": "our DFT code", "energy_above_hull_meV_per_atom": 0, "magnetic_order": "antiferromagnetic"}, "notes_on_the_results": {"notes": ["The remaining notes are on the crystal's structure and ground state.", "The crystal's relaxation began in space group Pm-3m with 2 atoms in the primitive cell, and didn't keep that symmetry."]}, "run_times": {"this_property": ["Our DFT code, r²SCAN single point with Bader charges (4 atoms, 1,960 k-points, spin-polarised): 48 s on 4 vCPUs (AMD EPYC)."]}}